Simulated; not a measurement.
{"property": "XPS core-level shifts at a defect", "host": "bulk hexagonal BN", "formula": "BN", "space_group": "P6_3/mmc", "defect": "a vacancy of B", "symbol": "v_B(-3)", "charge": -3, "series": ["Core-level shifts of the host's atoms around native defects in bulk hexagonal BN"], "method": "Every value is calculated by DFT, and not measured, in the plane-wave PAW program VASP 6.6.1. The cell has 168 sites, on the measured lattice (Wyckoff, Crystal Structures, volume 1, 1963), with one mean-value k-point, a cutoff of 410 eV and the PAW files B_GW and N. The start is the lowest state of this charge in an earlier search of many sites, shapes and spins, in r²SCAN and HSE06. Its relaxation is in the meta-GGA r²SCAN, as a closed shell. That state's bonds, charges and core levels are used to choose at most three atoms, within 5.5 Å of the defect. On that structure, r²SCAN, the screened hybrid HSE06 and the GGA PBEsol give each one's binding energy as the difference of two total energies (ΔSCF), without and with a whole core hole. Its electron leaves the cell, the valence electrons relax, and the atoms and the other core electrons are held. The hole has no spin, and there is no spin–orbit coupling. Such an energy holds a constant of the PAW file, so only its shift is given, from a reference in the same supercell. Our own code aligns each cell with the perfect one by its far atoms' core levels, and takes out the potential of a charged defect's images, as Kumagai and Oba's point charges (Phys. Rev. B 89, 195205) in the crystal's calculated static permittivity. Bader charges are from critic2, with the smooth valence density summed in the whole density's basins, so they can differ from all-electron ones. The warm-ups start from neutral atoms' density, which in a charged cell draws a harmless warning from VASP's mixer (BRMIX).", "definitions": "A positive shift is to a higher binding energy. It's that between two peaks of one sample, with one Fermi level, in the limit of few defects. A defect that moves the Fermi level also moves all the peaks together, which isn't counted. A charged defect's own potential is counted, with no screening by free carriers or by a nearby defect of the other sign. The initial-state part is from the Kohn–Sham core level in the ground state, and the screening part is the rest, which is negative where the electrons screen the hole better than at the reference. The final state is the one that an SCF with a closed shell reached, and there are no satellites, widths or intensities. Few atoms lie beside a dilute defect, so a shift doesn't show that its peak could be seen. A small v is a vacancy.", "lab_check": "This method missed its lab check, whose mark was a mean miss of 25%. On 36 shifts of a host's atom with one or two known bonds changed, r²SCAN's mean miss was 0.63 eV, or 56% of the measured shifts' mean size (59% in HSE06 and 52% in PBEsol). Of the 34 that were measured at 0.3 eV or more, it gave 33 the right sign and 1 almost no shift, but it gave the smaller shift of Si–H in silicon the wrong sign. All are lines of O, C, Si, Ge or As, so no metal's line was checked, and none was measured at a lone defect in a bulk crystal. They are of the same bond at a surface, at an interface or in a film, where its strain, screening and charge differ. Our shift was too large in 13 of the 14 where our defect was charged (mostly O–H), and too small in 15 of the 22 where it was neutral. On 6 shifts between two forms of a guest, mostly in heavily doped or implanted samples, r²SCAN's mean miss was 2.55 eV (89%), with every sign right. Most of that miss is from two shifts in SiO₂ between forms of opposite charge, which it made about 2.5 times too large.", "known_error": "In our tests in r²SCAN, a cell about twice as large moved 35 shifts at 16 charged defects by a mean 0.02 eV (1.5% of their mean size) and at most 0.08, and 12 shifts at 6 neutral ones by a mean 0.04 eV (6%) and at most 0.15, at a deep defect in silicon. A cutoff of 600 eV with harder PAW files for the light elements moved 20 shifts by a mean 0.01 eV (0.7%). Like atoms' core levels in the perfect cells differ by up to 0.04 eV, and mostly by under 0.01, so a shift of under 0.1 eV means little. Searching 61 defects again, with three times the random moves, found a lower state at 7 of their 183 stable charges (4%).", "notes": ["In our test on one pair of gas molecules, the frozen core of this PAW file for B made the B 1s shift 7% larger than all-electron ΔSCF's in PySCF."], "lines": [{"line": "B 1s", "atom": "B15", "which": "the B whose bonds the defect changes most, or one of several such, which is on or near a site of its own, 2.9 Å from the nearest part of the defect", "neighbours_in_r²SCAN": "4 N at 1.50 to 1.66 Å", "Bader_charge_in_r²SCAN_e": 2.24, "against": "the line of B in the perfect crystal", "shift_eV": {"r²SCAN": -2.61, "HSE06": -2.66, "PBEsol": -2.46}, "agreement_between_methods": "The three methods agree on the sign. They span 0.20 eV, or 8% of their mean size.", "parts_in_r²SCAN_eV": {"initial_state": -2.52, "screening": -0.09}, "alignment_and_images_included_in_r²SCAN_eV": -1.98, "reference_sites_in_r²SCAN": [{"neighbours": "3 N at 1.45 Å", "Bader_charge_e": 2.22}]}, {"line": "N 1s", "atom": "N2", "which": "of the N at and around the defect, the one with the largest initial-state shift, which is on or near a site of its own, 1.9 Å from the nearest part of the defect", "neighbours_in_r²SCAN": "3 B at 1.42 to 1.66 Å", "Bader_charge_in_r²SCAN_e": -2.18, "against": "the line of N in the perfect crystal", "shift_eV": {"r²SCAN": -4.03, "HSE06": -4.06, "PBEsol": -3.87}, "agreement_between_methods": "The three methods agree on the sign. They span 0.19 eV, or 5% of their mean size.", "parts_in_r²SCAN_eV": {"initial_state": -3.84, "screening": -0.19}, "alignment_and_images_included_in_r²SCAN_eV": -2.07, "reference_sites_in_r²SCAN": [{"neighbours": "3 B at 1.45 Å", "Bader_charge_e": -2.22}]}, {"line": "B 1s", "atom": "B17", "which": "of the B at and around the defect, the one with the largest initial-state shift, which is on or near a site of its own, 3.4 Å from the nearest part of the defect", "neighbours_in_r²SCAN": "3 N at 1.39 to 1.48 Å", "Bader_charge_in_r²SCAN_e": 2.19, "against": "the line of B in the perfect crystal", "shift_eV": {"r²SCAN": -2.87, "HSE06": -2.9, "PBEsol": -2.8}, "agreement_between_methods": "The three methods agree on the sign. They span 0.10 eV, or 4% of their mean size.", "parts_in_r²SCAN_eV": {"initial_state": -2.82, "screening": -0.05}, "alignment_and_images_included_in_r²SCAN_eV": -1.93, "reference_sites_in_r²SCAN": [{"neighbours": "3 N at 1.45 Å", "Bader_charge_e": 2.22}]}], "structure_in_r²SCAN": {"shape": "A 3-fold site of B is empty. Of the host's other atoms, these have drawn together: N–B from 3.33 to 1.66 Å, B–N from 3.33 to 1.66 Å and B–N from 3.33 to 1.65 Å.", "largest_force_eV_per_Å": 0.03, "nearest_and_most_shifted_atoms": {"columns": "atom, x, y and z (Å from the defect's middle), Bader charge (e), and initial-state shift (eV; B 1s and N 1s) from its own site in the perfect crystal, or for one of the defect's own atoms from its reference", "rows": ["N1 -1.368 -0.783 0.785 -2.19 -3.64", "N2 1.456 -0.830 -0.841 -2.18 -3.84", "N3 0.005 1.686 -0.846 -2.18 -3.82", "B4 -1.235 -2.106 0.236 +2.22 -2.08", "B5 -2.448 -0.007 0.235 +2.22 -2.10", "B6 1.316 -2.119 -0.256 +2.22 -2.26", "B7 -1.182 2.209 -0.260 +2.22 -2.23", "B8 2.537 -0.020 -0.393 +2.21 -2.30", "B9 1.247 2.219 -0.398 +2.21 -2.28", "N10 0.035 -2.817 -0.005 -2.21 -2.18", "N11 -0.048 -0.030 -2.826 -2.20 -3.69", "N12 -2.429 1.449 -0.007 -2.21 -2.18", "B13 -1.268 -0.727 2.429 +2.24 -2.02", "B14 -0.035 1.432 -2.482 +2.24 -2.51", "B15 1.224 -0.750 -2.480 +2.24 -2.52", "N16 0.003 0.005 2.899 -2.20 -2.65", "B17 -1.233 -0.715 -3.076 +2.19 -2.82", "N18 2.495 -0.008 -3.024 -2.20 -2.85", "N19 1.246 2.155 -3.030 -2.20 -2.85", "N20 1.229 -2.213 -2.998 -2.20 -2.72"]}, "primitive_cell_Å": ["2.5040 0.0000 0.0000", "-1.2520 2.1685 0.0000", "0.0000 0.0000 6.6610"], "supercell_matrix": [[-2, 3, -1], [-2, 3, 1], [5, 3, -1]], "nearest_image_Å": 12.8}, "run_times": ["r²SCAN relaxation in VASP, with core levels and a triplet's single point (167 atoms): 551 s on 16 vCPUs (AMD EPYC).", "r²SCAN relaxation of the perfect cell in VASP, with core levels (168 atoms): 107 s on 16 vCPUs (AMD EPYC).", "r²SCAN single point in VASP, and its Bader charges in critic2, 2 runs (167 to 168 atoms): 213 to 218 s each on 16 vCPUs (AMD EPYC).", "r²SCAN single points without a core hole and with each, in VASP, from a semilocal warm-up, 3 runs (167 to 168 atoms): 460 to 508 s each on 16 vCPUs (AMD EPYC, Intel Xeon).", "HSE06 single point without a core hole, in VASP, from a semilocal warm-up, 2 runs (167 to 168 atoms): 523 to 569 s each on 16 vCPUs (AMD EPYC, Intel Xeon).", "HSE06 single point with a core hole, in VASP, from a semilocal warm-up, 5 runs (167 to 168 atoms): 349 to 460 s each on 16 vCPUs (AMD EPYC, Intel Xeon).", "PBEsol single points without a core hole and with each, in VASP, from a semilocal warm-up, 3 runs (167 to 168 atoms): 134 to 228 s each on 16 vCPUs (AMD EPYC, Intel Xeon).", "PBEsol single point without a core hole, in VASP, from a semilocal warm-up (168 atoms): 57 s on 16 vCPUs (AMD EPYC)."]}